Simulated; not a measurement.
{"formula": "Bi2SiO5", "space_group": "C2/c", "property": "refractive index and optical absorption", "method": {"name": "r²SCAN by independent particles, moved to HSE06's gap, without excitons, local fields, phonons or spin–orbit coupling", "program": "dft", "known_error": "In our tests on 54 crystals with direct gaps over 1.2 eV, it missed the refractive index measured below the gap by 3% on average, while Abbe numbers were about a quarter too high, and absorption near the edge was often only half the measured."}, "notes": ["If p, d or f levels of Bi form a band edge, spin–orbit coupling mixes them, which can brighten a weak or forbidden transition, though not one that parity forbids, and can shrink the spread between polarisations.", "The onsets share the error of HSE06's gap. In our tests on 56 compounds of Tl, Pb or Bi, HSE06 without spin–orbit coupling missed the measured gap by 0.5 eV on average, and was usually too wide.", "Coordinates of k are in the reciprocal axes of the conventional cell.", "The remaining notes are on the crystal's structure and ground state.", "With spin–orbit coupling a gap in r²SCAN is usually too narrow, so it needn't be nearer the real one than the gap without."], "caution": "Some of these results are doubtful; see the notes after them.", "structure": {"cell": {"a": 14.447, "b": 6.884, "c": 11.095, "beta": 121.52}, "sites": [["Bi", "8f", 0.0471, 0.2461, 0.4877], ["Bi", "8f", 0.1474, 0.109, 0.8406], ["Si", "8f", 0.1802, 0.4176, 0.3211], ["O", "8f", 0.0208, 0.0788, 0.9004], ["O", "8f", 0.0987, 0.5223, 0.1707], ["O", "8f", 0.1269, 0.2117, 0.3286], ["O", "8f", 0.1932, 0.4461, 0.9505], ["O", "8f", 0.1998, 0.1151, 0.6569]], "relaxed_in": "r²SCAN", "starting_structure": "a calculated one from the Alexandria database"}, "values": {"refractive_index_at_long_wavelengths": 2.11, "electronic_permittivity": 4.46, "refractive_index_at_589_nm": 2.18, "refractive_index_at_589_nm_by_polarisation": {"nearly perpendicular to the bc plane": 2.16, "along b": 2.17, "at 4° from c": 2.21}, "birefringence_at_long_wavelengths": 0.047, "birefringence_at_589_nm": 0.05, "abbe_number": 24, "onset_of_direct_absorption_at_1_per_μm_eV": 4.28, "onset_above_band_gap_eV": 0.06, "onset_of_direct_absorption_at_10_per_μm_eV": 4.61, "direct_absorption_at_589_nm_per_μm": 0, "efficiency_of_an_ideal_solar_cell_0.5_μm_thick_by_direct_absorption_percent": 0.0}, "ground_state": {"method": "r²SCAN", "program": "dft", "energy_above_hull_meV_per_atom": 49, "magnetic_order": "none"}, "notes_on_the_results": {"notes": ["Every transition is moved up by 0.74 eV, which makes the least direct gap 4.27 eV, as in HSE06. The band gap in HSE06 is 4.22 eV, and without phonons nothing is absorbed between the two.", "The transition across r²SCAN's least direct gap, at the zone-boundary point k = (0.5, 0.5, −0.5), is weak: its Kane energy 2|p|²/m is 0.67 eV, as a mean over polarisations. That is summed over the 2 transitions within about 0.03 eV of the lowest. The first transition at that point whose mean Kane energy is 1 eV or more lies 1.01 eV higher.", "Some polarisation reaches 1 per μm at 4.27 eV, and at 4.40 eV all of them do, a spread of 0.13 eV. The first polarisation lies along b and the last nearly perpendicular to the ab plane, 90° apart.", "Up to 11 eV, the mean ε₂, smoothed, has a peak of 7.7 at 7.3 eV.", "Spin–orbit coupling, which is left out, narrows the least direct gap by 0.50 eV, and may move the onsets by as much.", "The remaining notes are on the crystal's structure and ground state.", "The crystal's relaxation moved far from the starting structure.", "Another structure of this formula, one from the Materials Project in space group Cmc2_1, lies 38 meV per atom below the crystal.", "Without spin–orbit coupling, a wide gap in r²SCAN of an oxide of Bi is typically within about 10% of the measured edge of absorption."]}, "run_times": {"this_property": ["HSE06 single point with band energies (32 atoms, 12 k-points, bands at 5 k-points): 1.7 min on 16 vCPUs (Intel Xeon).", "r²SCAN single point with independent-particle optics, 2 runs (32 atoms, 45 k-points): 15 s (1 k-point for the optics, 57 empty bands) and 4.8 min (99 empty bands) on 16 vCPUs (AMD EPYC).", "Together these used 1.8 vCPU-hours."]}}